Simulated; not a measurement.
{"formula": "HfNiSb", "space_group": "F-43m", "property": "plasma frequency and Fermi velocity", "method": {"name": "r²SCAN", "program": "The DFT code and BoltzTraP2 26.3.1", "known_error": "In our tests on 28 metals, its plasma frequencies missed the measured ones by 13% in the median and were mostly too high, most of all in the magnets Fe and FeSn, at 1.7 and 2.6 times the measured."}, "notes": ["BoltzTraP2 interpolated the bands from 120 irreducible k-points. The sums over the Fermi surface are at 300 K, without spin–orbit coupling. The plasma frequency is Drude's, unscreened. All electrons are taken to have one mean free path λ, which isn't calculated. Correlations that make electrons heavier are left out."], "structure": {"cell": {"a": 6.074}, "sites": [["Hf", "4a", 0, 0, 0], ["Ni", "4c", 0.25, 0.25, 0.25], ["Sb", "4b", 0.5, 0.5, 0.5]], "relaxed_in": "r²SCAN", "starting_structure": "a calculated one from the Alexandria database"}, "values": {"plasma_frequency_eV": 4.91, "rms_fermi_velocity_1e5_m_per_s": 5.95, "resistivity_times_mean_free_path_1e-16_ohm_m2": 12.3}, "ground_state": {"method": "r²SCAN", "program": "dft", "energy_above_hull_meV_per_atom": 74, "magnetic_order": "none"}, "notes_on_the_results": {"notes": ["On their own k-mesh, these sums have 0.49 states per eV and atom at the Fermi level."]}, "run_times": {"this_property": ["r²SCAN single point with band energies, 3 runs (3 atoms, 9×9×9 k-mesh): from 9 s (bands at 56 k-points) to 27 s (bands at 320 k-points) on 4 vCPUs (Intel Xeon), summing to 49 s.", "BoltzTraP2, band interpolation and Boltzmann transport, 2 runs (3 atoms, 3 bands): 8 s (56 irreducible k-points) and 9 s (120 irreducible k-points) on 4 vCPUs (AMD EPYC).", "Together these used 4.4 vCPU-minutes."]}}